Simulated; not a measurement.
{"formula": "Sr4AsSe2Cl", "space_group": "I4/mmm", "property": "spin–orbit splittings at the band edges", "method": {"name": "r²SCAN with spin–orbit coupling", "program": "dft", "known_error": "In our tests on 11 semiconductors with no atom heavier than tellurium, r²SCAN's split-off energies were typically 5% under the measured ones (in Carrier and Wei, arXiv:cond-mat/0403409), while its gaps are usually too narrow, and its spin splittings have had only one test against measurement (Sakano et al., arXiv:1205.3005)."}, "notes": ["The bands, and so the gap, were made self-consistent with spin–orbit coupling, with no atom moved.", "The crystal has an inversion, which with time reversal keeps every level twofold, so no band's spins are split.", "Coordinates of k are in the reciprocal axes of the conventional cell.", "The remaining notes are on the crystal's structure and ground state.", "The gap in r²SCAN+rVV10 is typically 20 to 30% too narrow, by our tests."], "structure": {"cell": {"a": 6.209, "c": 12.579}, "sites": [["Sr", "4c", 0, 0.5, 0], ["Sr", "4e", 0, 0, 0.2388], ["As", "2a", 0, 0, 0], ["Se", "4d", 0, 0.5, 0.25], ["Cl", "2b", 0, 0, 0.5]], "relaxed_in": "r²SCAN+rVV10", "starting_structure": "a calculated one from the Alexandria database"}, "values": {"r²SCAN_gap_without_the_coupling_eV": 1.51, "r²SCAN_gap_with_the_coupling_eV": 1.46, "valence_top_at": "zone-boundary point k = (0, 0, 1)", "conduction_bottom_at": "Γ", "valence_spin_splitting_meV": 0, "valence_spin_splitting_coefficient_α_eV_Å": 0, "conduction_spin_splitting_meV": 0, "conduction_spin_splitting_coefficient_α_eV_Å": 0}, "ground_state": {"method": "r²SCAN+rVV10", "program": "dft", "energy_above_hull_meV_per_atom": 3, "magnetic_order": "none"}, "notes_on_the_results": {"notes": ["Without the coupling, neither edge is a threefold level that lies clear of the other bands, so no split-off energy is given."]}, "run_times": {"this_property": ["r²SCAN single point, 2 runs (8 atoms): 4 s (36 k-points) and 8 s (147 k-points) on 4 vCPUs (Intel Xeon).", "r²SCAN single point with band energies, 2 runs (8 atoms, 36 k-points): 8 s (bands at 19 k-points) and 16 s (bands at 50 k-points) on 4 vCPUs (Intel Xeon).", "r²SCAN+SOC single point with band energies (8 atoms, 36 k-points, with a search for the band edges over many further k-points): 6 s on 16 vCPUs (AMD EPYC).", "Together these used 4.0 vCPU-minutes."]}}